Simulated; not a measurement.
{"formula": "Ag2ZnGeTe4", "space_group": "I-4", "property": "large polarons", "method": {"name": "r²SCAN+rVV10, by Fröhlich's model and Feynman's solution of it, from the band masses, the Born charges and the vibrations at Γ, with the response to a field in r²SCAN", "program": "dft", "known_error": "In our tests on six simple semiconductors and halides, the electrons' coupling lay within 20% of the value that follows from measurements in five (listed by Devreese, arXiv:cond-mat/0004497) and was half of it in CuCl (whose measured phonon we took from memory), and holes, edges of d or f bands and compounds of Pb, Bi or Po weren't tested."}, "notes": ["Spin–orbit coupling is left out. Where an edge is made of the levels of Te, other than s levels, it can change that carrier's mass severalfold, and the other values change with the mass.", "Masses are in electron masses, at the polar phonons' energy from each band edge, and α is the Fröhlich coupling. The model leaves out short-range forces, which can trap a carrier whatever its α.", "Here k is in the reciprocal vectors of the cell that is given.", "The remaining notes are on the crystal's structure and ground state.", "The ground state's two gaps alone don't show whether spin–orbit coupling has inverted the bands.", "r²SCAN+rVV10 puts Cu's and Ag's filled d levels too high, so such a compound's gap is typically 0.6 to 1.1 eV too narrow, and can close.", "With spin–orbit coupling a gap in r²SCAN+rVV10 is usually too narrow, unless the bands are inverted, so it needn't be nearer the real one than the gap without."], "caution": "Some of these results are doubtful; see the notes after them.", "structure": {"cell": {"a": 6.319, "c": 12.005}, "sites": [["Ag", "2a", 0, 0, 0], ["Ag", "2c", 0, 0.5, 0.25], ["Zn", "2b", 0, 0, 0.5], ["Ge", "2d", 0, 0.5, 0.75], ["Te", "8g", 0.2305, 0.2534, 0.6242]], "relaxed_in": "r²SCAN+rVV10", "starting_structure": "a calculated one, made by putting other elements into a structure from the Materials Project or the Crystallography Open Database and relaxing it with the learned potential PET-OMat"}, "values": {"electron_frohlich_coupling": 0.082, "electron_polaron_binding_meV": 1.6, "electron_polaron_mass_m_e": 0.069, "hole_frohlich_coupling": 0.149, "hole_polaron_binding_meV": 2.9, "hole_polaron_mass_m_e": 0.2, "mean_longitudinal_polar_phonon_meV": 20}, "ground_state": {"method": "r²SCAN+rVV10", "program": "dft", "energy_above_hull_meV_per_atom": 0, "magnetic_order": "none"}, "notes_on_the_results": {"notes": ["ε∞ is 11.76 and ε₀ is 13.7, and 1/ε∞ − 1/ε₀, as a mean over directions, is 0.0118. The longitudinal polar modes that screen most lie between 14 and 28 meV.", "Electrons, at Γ: the conductivity mass is 0.068, and α uses ⟨√m⟩² = 0.066. Summed over the polar modes, α is 0.08, and with a mean phonon of 20 meV the length √(ħ/2mω) is 54.1 Å. The polaron is bound by 1.6 meV, and its mass is 0.069. Another valley at the zone-boundary point k = (0.5, 0.5, 0), 0.05 eV further from the gap, is left out.", "Holes, at Γ: the conductivity mass is 0.19, and α uses ⟨√m⟩² = 0.21. Summed over the polar modes, α is 0.15, and with a mean phonon of 20 meV the length √(ħ/2mω) is 30.4 Å. The polaron is bound by 2.9 meV, and its mass is 0.20. With the band's anisotropy, the coupling adds to the polaron's mass, to first order, as α = 0.20 would in a round band. By direction and band, the masses run from about 0.052 to 0.46 or more, so one mass stands for them only roughly.", "Each band within 0.12 eV of an edge is calculated out to 0.4 Å⁻¹ from it, and interpolated smoothly between the calculated directions. The conductivity mass is from the carriers' mean squared speed in those bands, by Boltzmann's weights. Their kT is set to two fifths of the phonons' energy, so that a parabolic band's current would be carried at that energy.", "For the coupling and the range of masses, a band is taken as a parabola in each direction, which understates α and the polaron's mass where it flattens further out. Where it doesn't reach the phonons' energy, the parabola is fitted where it comes nearest to that, and is rough. In the coupling, a split-off band counts by its Boltzmann factor at 300 K, or is left out if it's over 0.04 eV away and flat in some direction. A polaron's mass is the conductivity mass times the factor that Feynman's whole solution gives for the ellipsoid that best fits its band.", "With so narrow a calculated gap, ε∞ and a light band's mass can be far off, and the polarons' values with them.", "Spin–orbit coupling may invert the bands, and these values, which leave it out, could then be far off."]}, "run_times": {"this_property": ["r²SCAN+rVV10 finite-difference Γ-point phonons with their ground state (8 atoms, 147 k-points): 5.4 min on 4 vCPUs (Intel Xeon 6975P-C).", "r²SCAN DFPT permittivity and Born charges with their ground state (8 atoms, 147 k-points, further k-points of its own for the field's response): 3.0 min on 4 vCPUs (Intel Xeon 6975P-C).", "r²SCAN+rVV10 single point with band energies, 4 runs (8 atoms, 5×5×5 k-mesh): from 11 s (bands at 5 k-points) to 26 s (bands at 49 k-points) on 4 vCPUs (AMD EPYC), summing to 68 s.", "Together these used 38 vCPU-minutes."]}}